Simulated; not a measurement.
{"material": "amorphous Er₀.₆Si₀.₄O₁.₇ on GaN", "family": "amorphous insulators on GaN and silicon carbide", "design": {"channel": "GaN", "host": "Er", "guest": "Si", "share": 0.4, "nitrogen": 0}, "what": "one periodic stack of amorphous Er₀.₆Si₀.₄O₁.₇ and GaN(0001), with two interfaces", "formula": "Er24Ga120H18N120O77Si16", "method": "Quenched from the melt with the learned potential PET-MAD, and partly relaxed in r²SCAN (our DFT code) with the channel's inner planes held. The barriers use this stack's line-up, HSE06 edges for the channel, and dielectric-dependent PBE0 edges for the vibrating glass. The channel is two mirrored halves, whose backs are capped with hydrogen and face each other across a gap.", "check_against_measurements": {"summary": "Barriers for holes were compared with 18 photoemission values from three groups, mostly of simple oxides on GaN. A change of insulator within one group's values was 0.63 eV off, against 1.03 eV for predicting no change, but among the metal oxides alone it was hardly better than predicting no change. Barriers for electrons failed the same check (1.6 eV off, no better than no change), and oxynitrides, the interface's own dipole and the other properties are unchecked.", "properties": {"barrier for holes": {"bar": "missed, with an error in a change of 0.63 eV, where 0.5 was allowed and predicting no change gives 1.03", "least_change_taken_as_resolved": "0.65 eV"}}, "failed": {"barrier for electrons": "an error in a change of 1.63 eV, against a bar of 0.50 and 1.60 for predicting no change"}}, "known_limit": "Against 12 measured cases on GaN and SiC, ten of this method's conduction edges were within about 0.8 eV, as often high as low. MgO's was about 3 eV too low, and that of an oxide of Al and Ti 1.5 eV too high. So a change in the barrier for electrons between insulators was no better than predicting none. Where our DFT code holds a lanthanide's 4f shell in the core, it uses pslibrary's PAW files with an added f projector. That projector was set by agreement with VASP, so a repeat in VASP isn't wholly independent.", "caveats": ["The learned potential treated Er as Y. DFT has Er with its 4f shell in the core, so the edges leave out any 4f levels.", "By our own rule, a cell is partly crystallised if its cations' strongest Bragg peak is over half a perfect crystal's. Glassy ones have 0.15 to 0.4 of it, and some lie between.", "The hybrid's gaps of these glasses can miss those of real films by about 2 eV either way. Silica's is 9.9 eV against a measured 8.9 (Afanas'ev and Stesmans, 2000), and MgO's barriers on GaN are 2.3 eV for holes and 0.1 for electrons, against a measured 1.2 and 2.8 (Supardan and colleagues, 2019)."], "quench_ps": 13.8, "partly_crystallised": false, "strongest_bragg_peak_of_the_cations": 0.23, "barriers_ev": {"electrons": 2.768, "holes": 0.928}, "r2scan_gap_at_one_k_point_ev": 2.179, "largest_force_left_ev_angstrom": 0.502, "structure_from_learned_potential": {"lattice_angstrom": [[9.567, 5.524, 0.0], [-9.567, 5.524, 0.0], [0.0, 0.0, 45.737]], "sites_fractional": [["Ga", 0.0009, 0.4997, 0.6129], ["Ga", 0.165, 0.8312, 0.6123], ["Ga", 0.9979, 0.9967, 0.6109], ["Ga", 0.1652, 0.3288, 0.6106], ["Ga", 0.3318, 0.6609, 0.6145], ["Ga", 0.3291, 0.1625, 0.612], ["Ga", 0.4997, 0.4942, 0.6167], ["Ga", 0.6607, 0.832, 0.6132], ["Ga", 0.4944, 0.998, 0.6131], ["Ga", 0.6632, 0.3221, 0.6139], ["Ga", 0.8306, 0.6613, 0.6144], ["Ga", 0.8345, 0.1659, 0.6131], ["N", 0.1677, 0.6639, 0.5993], ["N", 0.3293, 0.9968, 0.5986], ["N", 0.1633, 0.1625, 0.5972], ["N", 0.3357, 0.4965, 0.5999], ["N", 0.4931, 0.8304, 0.5995], ["N", 0.5002, 0.3298, 0.6003], ["N", 0.6644, 0.6633, 0.6014], ["N", 0.8308, 0.9971, 0.599], ["N", 0.6649, 0.1599, 0.5991], ["N", 0.829, 0.4931, 0.6002], ["N", 0.9946, 0.8277, 0.5992], ["N", 0.0003, 0.3343, 0.599], ["Ga", 0.1675, 0.6662, 0.5567], ["Ga", 0.3329, 0.9995, 0.5563], ["Ga", 0.1665, 0.1661, 0.5555], ["Ga", 0.3347, 0.5003, 0.557], ["Ga", 0.4987, 0.833, 0.5569], ["Ga", 0.5003, 0.3336, 0.5572], ["Ga", 0.6663, 0.6659, 0.5576], ["Ga", 0.8328, 0.9997, 0.5565], ["Ga", 0.6663, 0.1657, 0.5566], ["Ga", 0.8326, 0.499, 0.557], ["Ga", 0.9991, 0.8323, 0.5565], ["Ga", 0.9999, 0.3337, 0.5563], ["N", 0.0, 0.5, 0.5427], ["N", 0.1667, 0.8333, 0.5427], ["N", 0.0, 0.0, 0.5427], ["N", 0.1667, 0.3333, 0.5427], ["N", 0.3333, 0.6667, 0.5427], ["N", 0.3333, 0.1667, 0.5427], ["N", 0.5, 0.5, 0.5427], ["N", 0.6667, 0.8333, 0.5427], ["N", 0.5, 0.0, 0.5427], ["N", 0.6667, 0.3333, 0.5427], ["N", 0.8333, 0.6667, 0.5427], ["N", 0.8333, 0.1667, 0.5427], ["Ga", 0.0, 0.5, 0.4999], ["Ga", 0.1667, 0.8333, 0.4999], ["Ga", 0.0, 0.0, 0.4999], ["Ga", 0.1667, 0.3333, 0.4999], ["Ga", 0.3333, 0.6667, 0.4999], ["Ga", 0.3333, 0.1667, 0.4999], ["Ga", 0.5, 0.5, 0.4999], ["Ga", 0.6667, 0.8333, 0.4999], ["Ga", 0.5, 0.0, 0.4999], ["Ga", 0.6667, 0.3333, 0.4999], ["Ga", 0.8333, 0.6667, 0.4999], ["Ga", 0.8333, 0.1667, 0.4999], ["N", 0.1667, 0.6667, 0.4859], ["N", 0.3333, 1.0, 0.4859], ["N", 0.1667, 0.1667, 0.4859], ["N", 0.3333, 0.5, 0.4859], ["N", 0.5, 0.8333, 0.4859], ["N", 0.5, 0.3333, 0.4859], ["N", 0.6667, 0.6667, 0.4859], ["N", 0.8333, 1.0, 0.4859], ["N", 0.6667, 0.1667, 0.4859], ["N", 0.8333, 0.5, 0.4859], ["N", 0.0, 0.8333, 0.4859], ["N", 1.0, 0.3333, 0.4859], ["Ga", 0.1667, 0.6667, 0.4431], ["Ga", 0.3333, 1.0, 0.4431], ["Ga", 0.1667, 0.1667, 0.4431], ["Ga", 0.3333, 0.5, 0.4431], ["Ga", 0.5, 0.8333, 0.4431], ["Ga", 0.5, 0.3333, 0.4431], ["Ga", 0.6667, 0.6667, 0.4431], ["Ga", 0.8333, 1.0, 0.4431], ["Ga", 0.6667, 0.1667, 0.4431], ["Ga", 0.8333, 0.5, 0.4431], ["Ga", 0.0, 0.8333, 0.4431], ["Ga", 1.0, 0.3333, 0.4431], ["N", 0.0, 0.5, 0.4291], ["N", 0.1667, 0.8333, 0.4291], ["N", 0.0, 0.0, 0.4291], ["N", 0.1667, 0.3333, 0.4291], ["N", 0.3333, 0.6667, 0.4291], ["N", 0.3333, 0.1667, 0.4291], ["N", 0.5, 0.5, 0.4291], ["N", 0.6667, 0.8333, 0.4291], ["N", 0.5, 0.0, 0.4291], ["N", 0.6667, 0.3333, 0.4291], ["N", 0.8333, 0.6667, 0.4291], ["N", 0.8333, 0.1667, 0.4291], ["Ga", 0.0, 0.5, 0.3863], ["Ga", 0.1667, 0.8333, 0.3863], ["Ga", 0.0, 0.0, 0.3863], ["Ga", 0.1667, 0.3333, 0.3863], ["Ga", 0.3333, 0.6667, 0.3863], ["Ga", 0.3333, 0.1667, 0.3863], ["Ga", 0.5, 0.5, 0.3863], ["Ga", 0.6667, 0.8333, 0.3863], ["Ga", 0.5, 0.0, 0.3863], ["Ga", 0.6667, 0.3333, 0.3863], ["Ga", 0.8333, 0.6667, 0.3863], ["Ga", 0.8333, 0.1667, 0.3863], ["N", 0.1667, 0.6667, 0.3723], ["N", 0.3333, 1.0, 0.3723], ["N", 0.1667, 0.1667, 0.3723], ["N", 0.3333, 0.5, 0.3723], ["N", 0.5, 0.8333, 0.3723], ["N", 0.5, 0.3333, 0.3723], ["N", 0.6667, 0.6667, 0.3723], ["N", 0.8333, 1.0, 0.3723], ["N", 0.6667, 0.1667, 0.3723], ["N", 0.8333, 0.5, 0.3723], ["N", 0.0, 0.8333, 0.3723], ["N", 1.0, 0.3333, 0.3723], ["H", 0.3333, 1.0, 0.35], ["H", 0.1667, 0.1667, 0.35], ["H", 0.3333, 0.5, 0.35], ["H", 0.5, 0.8333, 0.35], ["H", 0.6667, 0.6667, 0.35], ["H", 0.6667, 0.1667, 0.35], ["H", 0.8333, 0.5, 0.35], ["H", 0.0, 0.8333, 0.35], ["H", 1.0, 0.3333, 0.35], ["Ga", 0.0053, 0.5065, 0.0006], ["Ga", 0.1671, 0.8452, 0.0007], ["Ga", 0.9945, 0.9988, 0.9995], ["Ga", 0.1694, 0.3295, 0.0017], ["Ga", 0.3331, 0.6703, 0.0031], ["Ga", 0.33, 0.1708, 0.997], ["Ga", 0.4974, 0.5033, 0.9994], ["Ga", 0.6644, 0.8348, 0.9971], ["Ga", 0.5109, 0.0119, 0.9978], ["Ga", 0.6682, 0.3386, 0.0028], ["Ga", 0.8348, 0.6683, 0.0019], ["Ga", 0.8381, 0.175, 0.0027], ["N", 0.1692, 0.6775, 0.014], ["N", 0.3401, 0.0067, 0.0118], ["N", 0.1638, 0.1564, 0.0155], ["N", 0.3338, 0.5032, 0.015], ["N", 0.5014, 0.8399, 0.0131], ["N", 0.4968, 0.3365, 0.0126], ["N", 0.6664, 0.6693, 0.013], ["N", 0.8286, 0.0008, 0.0132], ["N", 0.6699, 0.1729, 0.0159], ["N", 0.8376, 0.5036, 0.0148], ["N", 0.9991, 0.8356, 0.0152], ["N", 0.007, 0.3415, 0.0149], ["Ga", 0.1668, 0.6684, 0.0571], ["Ga", 0.3351, 0.0017, 0.0557], ["Ga", 0.1664, 0.1642, 0.0571], ["Ga", 0.3335, 0.4998, 0.0573], ["Ga", 0.5014, 0.8356, 0.0563], ["Ga", 0.4983, 0.3332, 0.0563], ["Ga", 0.6663, 0.6673, 0.0563], ["Ga", 0.8327, 0.9993, 0.0564], ["Ga", 0.6666, 0.1667, 0.0576], ["Ga", 0.8343, 0.5005, 0.0574], ["Ga", 0.0003, 0.8343, 0.0573], ["Ga", 0.0014, 0.3346, 0.0573], ["N", 0.0, 0.5, 0.0708], ["N", 0.1667, 0.8333, 0.0708], ["N", 0.0, 0.0, 0.0708], ["N", 0.1667, 0.3333, 0.0708], ["N", 0.3333, 0.6667, 0.0708], ["N", 0.3333, 0.1667, 0.0708], ["N", 0.5, 0.5, 0.0708], ["N", 0.6667, 0.8333, 0.0708], ["N", 0.5, 0.0, 0.0708], ["N", 0.6667, 0.3333, 0.0708], ["N", 0.8333, 0.6667, 0.0708], ["N", 0.8333, 0.1667, 0.0708], ["Ga", 0.0, 0.5, 0.1136], ["Ga", 0.1667, 0.8333, 0.1136], ["Ga", 0.0, 0.0, 0.1136], ["Ga", 0.1667, 0.3333, 0.1136], ["Ga", 0.3333, 0.6667, 0.1136], ["Ga", 0.3333, 0.1667, 0.1136], ["Ga", 0.5, 0.5, 0.1136], ["Ga", 0.6667, 0.8333, 0.1136], ["Ga", 0.5, 0.0, 0.1136], ["Ga", 0.6667, 0.3333, 0.1136], ["Ga", 0.8333, 0.6667, 0.1136], ["Ga", 0.8333, 0.1667, 0.1136], ["N", 0.1667, 0.6667, 0.1276], ["N", 0.3333, 1.0, 0.1276], ["N", 0.1667, 0.1667, 0.1276], ["N", 0.3333, 0.5, 0.1276], ["N", 0.5, 0.8333, 0.1276], ["N", 0.5, 0.3333, 0.1276], ["N", 0.6667, 0.6667, 0.1276], ["N", 0.8333, 1.0, 0.1276], ["N", 0.6667, 0.1667, 0.1276], ["N", 0.8333, 0.5, 0.1276], ["N", 0.0, 0.8333, 0.1276], ["N", 1.0, 0.3333, 0.1276], ["Ga", 0.1667, 0.6667, 0.1704], ["Ga", 0.3333, 1.0, 0.1704], ["Ga", 0.1667, 0.1667, 0.1704], ["Ga", 0.3333, 0.5, 0.1704], ["Ga", 0.5, 0.8333, 0.1704], ["Ga", 0.5, 0.3333, 0.1704], ["Ga", 0.6667, 0.6667, 0.1704], ["Ga", 0.8333, 1.0, 0.1704], ["Ga", 0.6667, 0.1667, 0.1704], ["Ga", 0.8333, 0.5, 0.1704], ["Ga", 0.0, 0.8333, 0.1704], ["Ga", 1.0, 0.3333, 0.1704], ["N", 0.0, 0.5, 0.1844], ["N", 0.1667, 0.8333, 0.1844], ["N", 0.0, 0.0, 0.1844], ["N", 0.1667, 0.3333, 0.1844], ["N", 0.3333, 0.6667, 0.1844], ["N", 0.3333, 0.1667, 0.1844], ["N", 0.5, 0.5, 0.1844], ["N", 0.6667, 0.8333, 0.1844], ["N", 0.5, 0.0, 0.1844], ["N", 0.6667, 0.3333, 0.1844], ["N", 0.8333, 0.6667, 0.1844], ["N", 0.8333, 0.1667, 0.1844], ["Ga", 0.0, 0.5, 0.2271], ["Ga", 0.1667, 0.8333, 0.2271], ["Ga", 0.0, 0.0, 0.2271], ["Ga", 0.1667, 0.3333, 0.2271], ["Ga", 0.3333, 0.6667, 0.2271], ["Ga", 0.3333, 0.1667, 0.2271], ["Ga", 0.5, 0.5, 0.2271], ["Ga", 0.6667, 0.8333, 0.2271], ["Ga", 0.5, 0.0, 0.2271], ["Ga", 0.6667, 0.3333, 0.2271], ["Ga", 0.8333, 0.6667, 0.2271], ["Ga", 0.8333, 0.1667, 0.2271], ["N", 0.1667, 0.6667, 0.2411], ["N", 0.3333, 1.0, 0.2411], ["N", 0.1667, 0.1667, 0.2411], ["N", 0.3333, 0.5, 0.2411], ["N", 0.5, 0.8333, 0.2411], ["N", 0.5, 0.3333, 0.2411], ["N", 0.6667, 0.6667, 0.2411], ["N", 0.8333, 1.0, 0.2411], ["N", 0.6667, 0.1667, 0.2411], ["N", 0.8333, 0.5, 0.2411], ["N", 0.0, 0.8333, 0.2411], ["N", 1.0, 0.3333, 0.2411], ["H", 0.3333, 1.0, 0.2634], ["H", 0.1667, 0.1667, 0.2634], ["H", 0.3333, 0.5, 0.2634], ["H", 0.5, 0.8333, 0.2634], ["H", 0.6667, 0.6667, 0.2634], ["H", 0.6667, 0.1667, 0.2634], ["H", 0.8333, 0.5, 0.2634], ["H", 0.0, 0.8333, 0.2634], ["H", 1.0, 0.3333, 0.2634], ["Er", 0.6571, 0.4528, 0.6863], ["Si", 0.1617, 0.156, 0.6636], ["Si", 0.3733, 0.3026, 0.7795], ["O", 0.8041, 0.2875, 0.7755], ["Er", 0.8571, 0.5175, 0.9254], ["O", 0.0223, 0.6847, 0.7006], ["Si", 0.6229, 0.7108, 0.7266], ["Er", 0.6863, 0.3607, 0.81], ["Er", 0.7319, 0.6347, 0.8634], ["O", 0.0563, 0.2646, 0.8795], ["O", 0.1394, 0.8999, 0.9602], ["O", 0.3432, 0.6616, 0.7946], ["O", 0.0127, 0.0222, 0.6521], ["O", 0.2687, 0.2054, 0.8069], ["O", 0.7594, 0.8, 0.8239], ["O", 0.6059, 0.7945, 0.9579], ["Si", 0.0054, 0.6672, 0.6654], ["O", 0.5733, 0.8543, 0.8488], ["O", 0.5101, 0.2859, 0.778], ["O", 0.3256, 0.6457, 0.9609], ["O", 0.84, 0.0692, 0.9063], ["O", 0.5029, 0.4795, 0.6574], ["O", 0.8576, 0.1846, 0.6526], ["O", 0.2943, 0.7607, 0.7119], ["Si", 0.7131, 0.9177, 0.8292], ["O", 0.2938, 0.1505, 0.6511], ["Er", 0.484, 0.3516, 0.9207], ["O", 0.6743, 0.9759, 0.7997], ["Si", 0.2907, 0.4986, 0.8028], ["O", 0.3079, 0.9947, 0.7981], ["O", 0.983, 0.7803, 0.9135], ["O", 0.155, 0.6226, 0.853], ["O", 0.148, 0.4376, 0.9269], ["Si", 0.5619, 0.1447, 0.6764], ["Er", 0.3733, 0.3013, 0.8517], ["O", 0.5979, 0.0575, 0.8893], ["Er", 0.0314, 0.2089, 0.9325], ["O", 0.7829, 0.8309, 0.8822], ["Si", 0.1572, 0.7688, 0.7229], ["O", 0.2004, 0.6812, 0.9126], ["O", 0.868, 0.6763, 0.962], ["Er", 0.9293, 0.2347, 0.8036], ["O", 0.9362, 0.6544, 0.8521], ["Er", 0.2755, 0.6061, 0.7467], ["O", 0.3421, 0.6455, 0.6548], ["O", 0.287, 0.4521, 0.836], ["O", 0.8485, 0.0672, 0.8419], ["Er", 0.9379, 0.3407, 0.6873], ["O", 0.1806, 0.2769, 0.9659], ["O", 0.614, 0.1744, 0.84], ["Er", 0.9797, 0.0241, 0.8758], ["Er", 0.8247, 0.2262, 0.8771], ["Er", 0.6311, 0.8835, 0.8984], ["O", 0.8088, 0.4079, 0.7085], ["Er", 0.2307, 0.4911, 0.8816], ["O", 0.8469, 0.2092, 0.9629], ["Er", 0.827, 0.0055, 0.6777], ["O", 0.4527, 0.6253, 0.718], ["O", 0.6495, 0.8574, 0.652], ["O", 0.8481, 0.6378, 0.6557], ["O", 0.4571, 0.6626, 0.9115], ["O", 0.8939, 0.1555, 0.7139], ["Er", 0.3933, 0.0871, 0.745], ["O", 0.4986, 0.2078, 0.7004], ["Er", 0.7121, 0.024, 0.7499], ["Er", 0.8862, 0.4838, 0.7516], ["O", 0.483, 0.5164, 0.9581], ["O", 0.3003, 0.9711, 0.913], ["Si", 0.4737, 0.6511, 0.9457], ["O", 0.4657, 0.2081, 0.8817], ["Si", 0.1896, 0.0253, 0.8116], ["O", 0.1673, 0.3043, 0.6512], ["O", 0.1429, 0.4055, 0.7834], ["O", 0.1059, 0.6572, 0.7506], ["Si", 0.2376, 0.0343, 0.9349], ["O", 0.3523, 0.1622, 0.9558], ["O", 0.6826, 0.5133, 0.9051], ["O", 0.688, 0.6167, 0.7166], ["O", 0.9045, 0.4003, 0.8322], ["O", 0.7564, 0.28, 0.9183], ["O", 0.9244, 0.1005, 0.77], ["O", 0.5853, 0.4455, 0.8379], ["O", 0.0071, 0.5238, 0.6544], ["Si", 0.505, 0.0942, 0.8678], ["O", 0.1331, 0.8034, 0.6514], ["Si", 0.9709, 0.8273, 0.9463], ["O", 0.8063, 0.5641, 0.7833], ["Er", 0.324, 0.4746, 0.6807], ["O", 0.4686, 0.0105, 0.6537], ["O", 0.2902, 0.2298, 0.7502], ["Er", 0.0901, 0.2213, 0.739], ["O", 0.9322, 0.941, 0.9603], ["O", 0.1939, 0.9224, 0.7304], ["O", 0.5706, 0.0617, 0.9591], ["O", 0.6692, 0.8604, 0.71], ["O", 0.148, 0.4298, 0.7152], ["Er", 0.1801, 0.8213, 0.8801], ["Er", 0.4441, 0.9019, 0.8089], ["O", 0.0477, 0.9402, 0.7939], ["Si", 0.7065, 0.2084, 0.9497], ["O", 0.1608, 0.0233, 0.8474], ["Er", 0.8436, 0.7765, 0.7839], ["O", 0.1591, 0.1767, 0.6977], ["O", 0.6708, 0.7749, 0.7591], ["O", 0.6892, 0.3422, 0.9627], ["O", 0.4964, 0.9751, 0.7603], ["O", 0.3975, 0.4595, 0.7842], ["O", 0.3752, 0.9494, 0.8546], ["O", 0.1323, 0.0767, 0.9184], ["O", 0.0437, 0.554, 0.9606], ["Er", 0.48, 0.8377, 0.682], ["O", 0.3605, 0.3899, 0.8917], ["Si", 0.9856, 0.5379, 0.8537], ["Si", 0.1767, 0.5832, 0.9398], ["O", 0.6309, 0.0685, 0.6952], ["O", 0.6542, 0.2848, 0.6548], ["O", 0.9401, 0.4648, 0.886]]}, "structure_after_r2scan": {"lattice_angstrom": [[9.567, 5.524, 0.0], [-9.567, 5.524, 0.0], [0.0, 0.0, 45.737]], "sites_fractional": [["Ga", 0.0027, 0.5008, 0.6129], ["Ga", 0.1662, 0.832, 0.6118], ["Ga", 0.9978, 0.9966, 0.6094], ["Ga", 0.1673, 0.3289, 0.6121], ["Ga", 0.3351, 0.6652, 0.6144], ["Ga", 0.3291, 0.1627, 0.6134], ["Ga", 0.5024, 0.4959, 0.6169], ["Ga", 0.6649, 0.8367, 0.6149], ["Ga", 0.4972, 0.0007, 0.6134], ["Ga", 0.666, 0.324, 0.6143], ["Ga", 0.833, 0.6628, 0.6142], ["Ga", 0.8358, 0.1654, 0.6147], ["N", 0.1694, 0.6648, 0.599], ["N", 0.3313, 0.999, 0.5989], ["N", 0.1663, 0.165, 0.5974], ["N", 0.3365, 0.4974, 0.6006], ["N", 0.4973, 0.8338, 0.5998], ["N", 0.5009, 0.3295, 0.6009], ["N", 0.6666, 0.6663, 0.6018], ["N", 0.8314, 0.9994, 0.5987], ["N", 0.6681, 0.1621, 0.5996], ["N", 0.8309, 0.4943, 0.6001], ["N", 0.9961, 0.8278, 0.5985], ["N", 0.0023, 0.3342, 0.6], ["Ga", 0.1676, 0.6663, 0.5566], ["Ga", 0.3333, 0.0002, 0.5565], ["Ga", 0.1673, 0.167, 0.5557], ["Ga", 0.3345, 0.5001, 0.5574], ["Ga", 0.4996, 0.8336, 0.5572], ["Ga", 0.5002, 0.3333, 0.5576], ["Ga", 0.6665, 0.6668, 0.558], ["Ga", 0.8321, 0.0001, 0.5565], ["Ga", 0.667, 0.166, 0.557], ["Ga", 0.8327, 0.499, 0.5571], ["Ga", 0.9991, 0.832, 0.5561], ["Ga", 0.0001, 0.3333, 0.5569], ["N", 0.0, 0.5, 0.5427], ["N", 0.1667, 0.8333, 0.5427], ["N", 0.0, 0.0, 0.5427], ["N", 0.1667, 0.3333, 0.5427], ["N", 0.3333, 0.6667, 0.5427], ["N", 0.3333, 0.1667, 0.5427], ["N", 0.5, 0.5, 0.5427], ["N", 0.6667, 0.8333, 0.5427], ["N", 0.5, 0.0, 0.5427], ["N", 0.6667, 0.3333, 0.5427], ["N", 0.8333, 0.6667, 0.5427], ["N", 0.8333, 0.1667, 0.5427], ["Ga", 0.0, 0.5, 0.4999], ["Ga", 0.1667, 0.8333, 0.4999], ["Ga", 0.0, 0.0, 0.4999], ["Ga", 0.1667, 0.3333, 0.4999], ["Ga", 0.3333, 0.6667, 0.4999], ["Ga", 0.3333, 0.1667, 0.4999], ["Ga", 0.5, 0.5, 0.4999], ["Ga", 0.6667, 0.8333, 0.4999], ["Ga", 0.5, 0.0, 0.4999], ["Ga", 0.6667, 0.3333, 0.4999], ["Ga", 0.8333, 0.6667, 0.4999], ["Ga", 0.8333, 0.1667, 0.4999], ["N", 0.1667, 0.6667, 0.4859], ["N", 0.3333, 1.0, 0.4859], ["N", 0.1667, 0.1667, 0.4859], ["N", 0.3333, 0.5, 0.4859], ["N", 0.5, 0.8333, 0.4859], ["N", 0.5, 0.3333, 0.4859], ["N", 0.6667, 0.6667, 0.4859], ["N", 0.8333, 1.0, 0.4859], ["N", 0.6667, 0.1667, 0.4859], ["N", 0.8333, 0.5, 0.4859], ["N", 0.0, 0.8333, 0.4859], ["N", 1.0, 0.3333, 0.4859], ["Ga", 0.1667, 0.6667, 0.4431], ["Ga", 0.3333, 1.0, 0.4431], ["Ga", 0.1667, 0.1667, 0.4431], ["Ga", 0.3333, 0.5, 0.4431], ["Ga", 0.5, 0.8333, 0.4431], ["Ga", 0.5, 0.3333, 0.4431], ["Ga", 0.6667, 0.6667, 0.4431], ["Ga", 0.8333, 1.0, 0.4431], ["Ga", 0.6667, 0.1667, 0.4431], ["Ga", 0.8333, 0.5, 0.4431], ["Ga", 0.0, 0.8333, 0.4431], ["Ga", 1.0, 0.3333, 0.4431], ["N", 0.0, 0.5, 0.4291], ["N", 0.1667, 0.8333, 0.4291], ["N", 0.0, 0.0, 0.4291], ["N", 0.1667, 0.3333, 0.4291], ["N", 0.3333, 0.6667, 0.4291], ["N", 0.3333, 0.1667, 0.4291], ["N", 0.5, 0.5, 0.4291], ["N", 0.6667, 0.8333, 0.4291], ["N", 0.5, 0.0, 0.4291], ["N", 0.6667, 0.3333, 0.4291], ["N", 0.8333, 0.6667, 0.4291], ["N", 0.8333, 0.1667, 0.4291], ["Ga", 0.0, 0.5, 0.3863], ["Ga", 0.1667, 0.8333, 0.3863], ["Ga", 0.0, 0.0, 0.3863], ["Ga", 0.1667, 0.3333, 0.3863], ["Ga", 0.3333, 0.6667, 0.3863], ["Ga", 0.3333, 0.1667, 0.3863], ["Ga", 0.5, 0.5, 0.3863], ["Ga", 0.6667, 0.8333, 0.3863], ["Ga", 0.5, 0.0, 0.3863], ["Ga", 0.6667, 0.3333, 0.3863], ["Ga", 0.8333, 0.6667, 0.3863], ["Ga", 0.8333, 0.1667, 0.3863], ["N", 0.1667, 0.6667, 0.3723], ["N", 0.3333, 1.0, 0.3723], ["N", 0.1667, 0.1667, 0.3723], ["N", 0.3333, 0.5, 0.3723], ["N", 0.5, 0.8333, 0.3723], ["N", 0.5, 0.3333, 0.3723], ["N", 0.6667, 0.6667, 0.3723], ["N", 0.8333, 1.0, 0.3723], ["N", 0.6667, 0.1667, 0.3723], ["N", 0.8333, 0.5, 0.3723], ["N", 0.0, 0.8333, 0.3723], ["N", 1.0, 0.3333, 0.3723], ["H", 0.3333, 1.0, 0.35], ["H", 0.1667, 0.1667, 0.35], ["H", 0.3333, 0.5, 0.35], ["H", 0.5, 0.8333, 0.35], ["H", 0.6667, 0.6667, 0.35], ["H", 0.6667, 0.1667, 0.35], ["H", 0.8333, 0.5, 0.35], ["H", 0.0, 0.8333, 0.35], ["H", 1.0, 0.3333, 0.35], ["Ga", 0.0054, 0.5064, 0.0003], ["Ga", 0.1642, 0.8459, 0.0004], ["Ga", 0.0031, 0.0218, 0.9942], ["Ga", 0.1643, 0.321, 0.0023], ["Ga", 0.3335, 0.6704, 0.0022], ["Ga", 0.3361, 0.169, 0.9973], ["Ga", 0.4984, 0.5029, 0.9982], ["Ga", 0.6687, 0.835, 0.9966], ["Ga", 0.5108, 0.009, 0.9979], ["Ga", 0.6712, 0.3404, 0.0023], ["Ga", 0.8374, 0.6713, 0.0016], ["Ga", 0.8386, 0.1752, 0.0019], ["N", 0.1696, 0.6779, 0.0133], ["N", 0.3405, 0.0043, 0.0115], ["N", 0.1775, 0.1614, 0.0166], ["N", 0.3308, 0.499, 0.0134], ["N", 0.5028, 0.8382, 0.0129], ["N", 0.5003, 0.3377, 0.0122], ["N", 0.6662, 0.6678, 0.0126], ["N", 0.8312, 0.003, 0.0125], ["N", 0.6697, 0.1729, 0.0155], ["N", 0.8392, 0.5049, 0.0148], ["N", 0.9997, 0.8414, 0.0142], ["N", 0.006, 0.3417, 0.015], ["Ga", 0.1667, 0.6686, 0.0567], ["Ga", 0.3347, 0.0014, 0.0556], ["Ga", 0.1672, 0.1639, 0.0574], ["Ga", 0.3329, 0.4989, 0.0566], ["Ga", 0.5017, 0.8354, 0.056], ["Ga", 0.4983, 0.3332, 0.056], ["Ga", 0.6664, 0.6672, 0.056], ["Ga", 0.8339, 0.9995, 0.0556], ["Ga", 0.6668, 0.1668, 0.0573], ["Ga", 0.8344, 0.5008, 0.0572], ["Ga", 0.0003, 0.8358, 0.0562], ["Ga", 0.0007, 0.3345, 0.0572], ["N", 0.0, 0.5, 0.0708], ["N", 0.1667, 0.8333, 0.0708], ["N", 0.0, 0.0, 0.0708], ["N", 0.1667, 0.3333, 0.0708], ["N", 0.3333, 0.6667, 0.0708], ["N", 0.3333, 0.1667, 0.0708], ["N", 0.5, 0.5, 0.0708], ["N", 0.6667, 0.8333, 0.0708], ["N", 0.5, 0.0, 0.0708], ["N", 0.6667, 0.3333, 0.0708], ["N", 0.8333, 0.6667, 0.0708], ["N", 0.8333, 0.1667, 0.0708], ["Ga", 0.0, 0.5, 0.1136], ["Ga", 0.1667, 0.8333, 0.1136], ["Ga", 0.0, 0.0, 0.1136], ["Ga", 0.1667, 0.3333, 0.1136], ["Ga", 0.3333, 0.6667, 0.1136], ["Ga", 0.3333, 0.1667, 0.1136], ["Ga", 0.5, 0.5, 0.1136], ["Ga", 0.6667, 0.8333, 0.1136], ["Ga", 0.5, 0.0, 0.1136], ["Ga", 0.6667, 0.3333, 0.1136], ["Ga", 0.8333, 0.6667, 0.1136], ["Ga", 0.8333, 0.1667, 0.1136], ["N", 0.1667, 0.6667, 0.1276], ["N", 0.3333, 1.0, 0.1276], ["N", 0.1667, 0.1667, 0.1276], ["N", 0.3333, 0.5, 0.1276], ["N", 0.5, 0.8333, 0.1276], ["N", 0.5, 0.3333, 0.1276], ["N", 0.6667, 0.6667, 0.1276], ["N", 0.8333, 1.0, 0.1276], ["N", 0.6667, 0.1667, 0.1276], ["N", 0.8333, 0.5, 0.1276], ["N", 0.0, 0.8333, 0.1276], ["N", 1.0, 0.3333, 0.1276], ["Ga", 0.1667, 0.6667, 0.1704], ["Ga", 0.3333, 1.0, 0.1704], ["Ga", 0.1667, 0.1667, 0.1704], ["Ga", 0.3333, 0.5, 0.1704], ["Ga", 0.5, 0.8333, 0.1704], ["Ga", 0.5, 0.3333, 0.1704], ["Ga", 0.6667, 0.6667, 0.1704], ["Ga", 0.8333, 1.0, 0.1704], ["Ga", 0.6667, 0.1667, 0.1704], ["Ga", 0.8333, 0.5, 0.1704], ["Ga", 0.0, 0.8333, 0.1704], ["Ga", 1.0, 0.3333, 0.1704], ["N", 0.0, 0.5, 0.1844], ["N", 0.1667, 0.8333, 0.1844], ["N", 0.0, 0.0, 0.1844], ["N", 0.1667, 0.3333, 0.1844], ["N", 0.3333, 0.6667, 0.1844], ["N", 0.3333, 0.1667, 0.1844], ["N", 0.5, 0.5, 0.1844], ["N", 0.6667, 0.8333, 0.1844], ["N", 0.5, 0.0, 0.1844], ["N", 0.6667, 0.3333, 0.1844], ["N", 0.8333, 0.6667, 0.1844], ["N", 0.8333, 0.1667, 0.1844], ["Ga", 0.0, 0.5, 0.2271], ["Ga", 0.1667, 0.8333, 0.2271], ["Ga", 0.0, 0.0, 0.2271], ["Ga", 0.1667, 0.3333, 0.2271], ["Ga", 0.3333, 0.6667, 0.2271], ["Ga", 0.3333, 0.1667, 0.2271], ["Ga", 0.5, 0.5, 0.2271], ["Ga", 0.6667, 0.8333, 0.2271], ["Ga", 0.5, 0.0, 0.2271], ["Ga", 0.6667, 0.3333, 0.2271], ["Ga", 0.8333, 0.6667, 0.2271], ["Ga", 0.8333, 0.1667, 0.2271], ["N", 0.1667, 0.6667, 0.2411], ["N", 0.3333, 1.0, 0.2411], ["N", 0.1667, 0.1667, 0.2411], ["N", 0.3333, 0.5, 0.2411], ["N", 0.5, 0.8333, 0.2411], ["N", 0.5, 0.3333, 0.2411], ["N", 0.6667, 0.6667, 0.2411], ["N", 0.8333, 1.0, 0.2411], ["N", 0.6667, 0.1667, 0.2411], ["N", 0.8333, 0.5, 0.2411], ["N", 0.0, 0.8333, 0.2411], ["N", 1.0, 0.3333, 0.2411], ["H", 0.3333, 1.0, 0.2634], ["H", 0.1667, 0.1667, 0.2634], ["H", 0.3333, 0.5, 0.2634], ["H", 0.5, 0.8333, 0.2634], ["H", 0.6667, 0.6667, 0.2634], ["H", 0.6667, 0.1667, 0.2634], ["H", 0.8333, 0.5, 0.2634], ["H", 0.0, 0.8333, 0.2634], ["H", 1.0, 0.3333, 0.2634], ["Er", 0.6687, 0.4651, 0.6861], ["Si", 0.1523, 0.1466, 0.6641], ["Si", 0.3503, 0.2613, 0.7813], ["O", 0.8009, 0.2738, 0.7748], ["Er", 0.8477, 0.5043, 0.9253], ["O", 0.0298, 0.6905, 0.7], ["Si", 0.6278, 0.7185, 0.726], ["Er", 0.6777, 0.3433, 0.8079], ["Er", 0.733, 0.6279, 0.8637], ["O", 0.0437, 0.2575, 0.8808], ["O", 0.1288, 0.8972, 0.9591], ["O", 0.3461, 0.6398, 0.7912], ["O", 0.0077, 0.0196, 0.6493], ["O", 0.2528, 0.166, 0.8097], ["O", 0.7478, 0.7849, 0.8235], ["O", 0.6009, 0.7871, 0.9586], ["Si", 0.0106, 0.6704, 0.6651], ["O", 0.5722, 0.8556, 0.8466], ["O", 0.4918, 0.2527, 0.7786], ["O", 0.3227, 0.6437, 0.9601], ["O", 0.8244, 0.0572, 0.9052], ["O", 0.507, 0.4841, 0.6574], ["O", 0.8609, 0.1836, 0.6544], ["O", 0.2998, 0.7559, 0.7109], ["Si", 0.7141, 0.9121, 0.8277], ["O", 0.2882, 0.1445, 0.6527], ["Er", 0.4761, 0.3422, 0.9171], ["O", 0.6871, 0.9822, 0.7988], ["Si", 0.2821, 0.4791, 0.8016], ["O", 0.2733, 0.9426, 0.802], ["O", 0.9707, 0.7672, 0.9125], ["O", 0.1415, 0.6013, 0.8527], ["O", 0.1585, 0.4246, 0.9291], ["Si", 0.5599, 0.1552, 0.677], ["Er", 0.3854, 0.317, 0.8476], ["O", 0.5974, 0.0612, 0.8848], ["Er", 0.0066, 0.1982, 0.9306], ["O", 0.772, 0.8218, 0.8812], ["Si", 0.1651, 0.7682, 0.7223], ["O", 0.1867, 0.6608, 0.9115], ["O", 0.8657, 0.6609, 0.9617], ["Er", 0.9245, 0.2189, 0.8032], ["O", 0.9247, 0.6362, 0.8512], ["Er", 0.2769, 0.6014, 0.7455], ["O", 0.3547, 0.6617, 0.6545], ["O", 0.2646, 0.4341, 0.8354], ["O", 0.851, 0.0585, 0.8416], ["Er", 0.9438, 0.3467, 0.6875], ["O", 0.0881, 0.2003, 0.9717], ["O", 0.5675, 0.141, 0.8327], ["Er", 0.9691, 0.0098, 0.8764], ["Er", 0.8205, 0.218, 0.8769], ["Er", 0.6199, 0.8767, 0.8944], ["O", 0.8163, 0.4152, 0.7087], ["Er", 0.216, 0.475, 0.8812], ["O", 0.8351, 0.2009, 0.962], ["Er", 0.8478, 0.0138, 0.6807], ["O", 0.458, 0.6314, 0.7169], ["O", 0.665, 0.8747, 0.6535], ["O", 0.8524, 0.6387, 0.6552], ["O", 0.4575, 0.6645, 0.9107], ["O", 0.8856, 0.1677, 0.7146], ["Er", 0.41, 0.0934, 0.7402], ["O", 0.4997, 0.232, 0.6984], ["Er", 0.7141, 0.038, 0.7505], ["Er", 0.8937, 0.4723, 0.7522], ["O", 0.4722, 0.507, 0.9566], ["O", 0.2814, 0.9685, 0.9115], ["Si", 0.4712, 0.6486, 0.9449], ["O", 0.4534, 0.2016, 0.8777], ["Si", 0.1609, 0.9826, 0.8135], ["O", 0.1747, 0.305, 0.6534], ["O", 0.1378, 0.3898, 0.7807], ["O", 0.1091, 0.6508, 0.7491], ["Si", 0.2216, 0.0321, 0.9342], ["O", 0.3359, 0.1648, 0.9547], ["O", 0.6765, 0.5004, 0.904], ["O", 0.6965, 0.6319, 0.7132], ["O", 0.8855, 0.3766, 0.833], ["O", 0.7466, 0.2695, 0.9174], ["O", 0.9266, 0.1016, 0.7682], ["O", 0.5973, 0.4454, 0.8363], ["O", 0.0117, 0.526, 0.6543], ["Si", 0.488, 0.0823, 0.865], ["O", 0.1368, 0.8065, 0.6507], ["Si", 0.9584, 0.8129, 0.9455], ["O", 0.7962, 0.5398, 0.7808], ["Er", 0.335, 0.4933, 0.6791], ["O", 0.4787, 0.0194, 0.6539], ["O", 0.2728, 0.205, 0.7507], ["Er", 0.0866, 0.2198, 0.7384], ["O", 0.9079, 0.9159, 0.9593], ["O", 0.2112, 0.925, 0.729], ["O", 0.558, 0.0589, 0.9587], ["O", 0.6748, 0.8741, 0.7113], ["O", 0.1562, 0.4265, 0.7133], ["Er", 0.1658, 0.808, 0.8792], ["Er", 0.4513, 0.9185, 0.8094], ["O", 0.0241, 0.9143, 0.7935], ["Si", 0.6966, 0.2024, 0.9491], ["O", 0.118, 0.9662, 0.8489], ["Er", 0.8247, 0.7483, 0.7846], ["O", 0.1004, 0.127, 0.6972], ["O", 0.6682, 0.7638, 0.7594], ["O", 0.687, 0.3406, 0.9619], ["O", 0.5009, 0.9879, 0.762], ["O", 0.3858, 0.4195, 0.7893], ["O", 0.361, 0.9271, 0.8568], ["O", 0.1142, 0.0738, 0.9182], ["O", 0.0368, 0.5367, 0.9598], ["Er", 0.4924, 0.8516, 0.683], ["O", 0.3634, 0.3917, 0.8882], ["Si", 0.9731, 0.5196, 0.8536], ["Si", 0.1721, 0.5698, 0.9395], ["O", 0.6021, 0.0724, 0.701], ["O", 0.663, 0.2921, 0.6553], ["O", 0.9297, 0.4508, 0.8863]]}, "definitions": "The barrier for holes is the channel's valence edge less the insulator's, and that for electrons is the insulator's conduction edge less the channel's. By our own rule, the glass's valence edge passes over one filled level for every 20 anions, which in oxides usually puts it 0.2 to 0.7 eV under the highest, and with nitrogen can put it further. Its conduction edge passes over up to as many empty levels that are spread over fewer than ten atoms.", "run_times": ["r²SCAN and HSE06 on the channel's crystal in our DFT code (4 atoms): 11 s on 16 vCPUs (Intel Xeon).", "melt, quench and vibrations of the glass with PET-MAD, 6 runs (108 atoms): 852 to 1,133 s each on 4 vCPUs (Intel Xeon).", "r²SCAN relaxation of the glass in our DFT code, 6 runs (108 atoms): 168 to 344 s each on 16 vCPUs (AMD EPYC).", "levels of the glass in our DFT code, once with HSE06 and twice with dielectric-dependent PBE0, 6 runs (108 atoms): 267 to 700 s each on 16 vCPUs (AMD EPYC, Intel Xeon).", "melt and quench of the insulator on the channel with PET-MAD, 10 runs (285 atoms): 665 to 1,857 s each on 16 vCPUs (AMD EPYC, Intel Xeon).", "r²SCAN relaxation of the stack in our DFT code, 10 runs (375 atoms): 741 to 1,275 s each on 16 vCPUs (Intel Xeon)."]}